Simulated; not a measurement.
{"formula": "SnGe2Se3", "space_group": "P3m1", "property": "second-order optical susceptibility", "method": {"name": "r²SCAN perturbation theory to third order, for the electrons at low frequency with the ions held, on the structure from r²SCAN+rVV10", "program": "The DFT code, with our own scripts for the figures over directions", "known_error": "The error of these figures isn't known, since our tests against measurement counted no such run."}, "notes": ["The response has local fields but no excitons, and keeps r²SCAN's own gap, which is about 0.7 eV on its k-mesh, though a mesh can miss the band edges.", "Where a cation has a lone pair, as Pb, Bi and Sn can, r²SCAN can greatly overstate the polar distortion, as it did in PbTiO₃ and Sn₂P₂S₆.", "The values leave out spin–orbit coupling."], "caution": "Some of these results are doubtful; see the notes after them.", "values": {"powder_d_pm_per_V": null, "largest_d_with_pump_and_harmonic_polarised_alike_pm_per_V": null}, "structure": {"cell": {"a": 4.005, "c": 10.487}, "sites": [["Sn", "1a", 0, 0, 0], ["Ge", "1b", "1/3", "2/3", 0.3425], ["Ge", "1c", "2/3", "1/3", 0.659], ["Se", "1a", 0, 0, 0.5326], ["Se", "1b", "1/3", "2/3", 0.8497], ["Se", "1c", "2/3", "1/3", 0.2155]], "relaxed_in": "r²SCAN+rVV10", "starting_structure": "a calculated one from the Open Quantum Materials Database"}, "ground_state": {"method": "r²SCAN+rVV10", "program": "dft", "energy_above_hull_meV_per_atom": 63, "magnetic_order": "none"}, "notes_on_the_results": {"notes": ["This run failed a check, so its figures are only in these notes, as calculated, and aren't given as values. In r²SCAN+rVV10 the least direct gap is only 0.39 eV, under our limit of 0.7 eV, below which a response of third order depends strongly on the gap, and may not be converged.", "d = χ⁽²⁾/2 in pm/V, with x along a and z along c: d₂₂ = −1800, d₃₁ = +1795, d₃₃ = +1409, and symmetry gives the rest.", "Kurtz and Perry's root mean square over orientations, as for a powder, is 2373 pm/V. With the pump and its harmonic polarised alike, d reaches 3365 pm/V, at θ = 60° from z and φ = 30° from x.", "The electrons' refractive index at low frequency is 5.300 for light polarised across c and 5.141 along it. Miller's ratio, the powder's d over the cube of the mean susceptibility of 26.5, is 0.127 pm/V. The run bounds its own numerical error at 11.3 pm/V in an entry of d.", "The remaining notes are on the crystal's structure and ground state.", "In r²SCAN+rVV10, a gap as narrow as this crystal's is often half the real one, or less."]}, "run_times": {"this_property": ["r²SCAN DFPT Raman tensors and χ⁽²⁾ with their ground state (6 atoms, 108 k-points, 1,372-point k-mesh for the density and further k-points of its own for the field's response): 13 min on 16 vCPUs (Intel Xeon)."]}}